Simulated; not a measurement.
{"formula": "SrMgSi", "space_group": "Pnma", "property": "point defect", "of": {"defect": "N on Si's site"}, "method": {"name": "HSE06 supercell at one k-point, with the atoms held where r²SCAN left them after a search in PBEsol, and corrected for its size", "program": "VASP 6.6.1, with our DFT code for the band gap and the permittivities, our DFT code for the step to the valence-band top, and pydefect 0.10.1 for the correction", "known_error": "Twenty donors' levels were 0.13 eV from measured ones on average, but the eight deeper than 0.1 eV were 0.3 off and the worst 1.2. Any check of this hybrid's levels against measurement, here or in the notes, used r²SCAN's step from the supercell's highest filled level to the valence-band top. None was repeated with the hybrid's own step, which is used here. That step is calculated in our DFT code, and is taken to be the same in VASP."}, "notes": ["Only the nearest neighbours are listed, so longer bonds may be left out.", "The remaining notes are on the crystal's structure and ground state.", "A real form can lie above another if it is made at high pressure or temperature. DFT can also misrank two forms, as r²SCAN puts rutile above anatase, and hcp Co above bcc."], "caution": "Some of these results are doubtful; see the notes after them.", "structure": {"cell": {"a": 7.82, "b": 4.597, "c": 8.476}, "sites": [["Sr", "4c", 0.0139, 0.25, 0.1843], ["Mg", "4c", 0.1427, 0.25, 0.5646], ["Si", "4c", 0.2824, 0.25, 0.8923]], "relaxed_in": "r²SCAN", "starting_structure": "a calculated one from the Materials Project"}, "values": {"host_band_gap_eV": 0.35, "stable_charges": [1, 0], "transition_levels": [{"charges": "+1/0", "above_valence_band_eV": 0.23, "below_conduction_band_eV": 0.12}]}, "ground_state": {"method": "r²SCAN", "program": "our DFT code", "energy_above_hull_meV_per_atom": 12, "magnetic_order": "none"}, "notes_on_the_results": {"notes": ["Charges from +1 to −1 were calculated, in a supercell of 48 atoms whose images lie 11.5 Å apart. There, at one mean-value k-point, away from Γ, VASP relaxed eleven defect structures with PBEsol, and then, with r²SCAN, the best at each charge that the defect held. A relaxation stops, often at its first step in the second functional, once it is predicted to gain under 4 meV more in the first or 8 meV in the second, and that gain is counted. One that runs out of steps may have up to 50 meV left. The size correction (after Kumagai and Oba) uses a static permittivity of 24 to 30 by axis, from our DFT code's perturbation theory with r²SCAN. That functional gives this crystal a direct gap of only 0.27 eV, so the permittivity is a rough one, from a coarse k-mesh that avoids the points of high symmetry.", "VASP then ran HSE06 on three of the defect's structures and on the perfect cell, with the atoms held. Those are the states that were stable in r²SCAN or might become so, and the hybrid hasn't tested any other charge. The valence-band top is the perfect cell's highest level, moved by HSE06's own step from its k-point to the true top, and the gap of 0.4 eV is HSE06's by our DFT code. The step from the perfect cell's highest filled level to the valence-band top is 0.34 eV, by two HSE06 runs in our DFT code on r²SCAN's structures: the perfect supercell at its one k-point, and the crystal's own cell on a k-mesh. Having only one k-point shifts that level, usually downwards through the exact exchange, and counting the step from it cancels that error.", "As the Fermi level rises through the gap, the defect's charge goes from +1 to 0. (+1/0) lies 0.23 eV above the valence-band top and 0.12 eV below the conduction-band bottom. No negative state was found to be stable in the gap (though the crossing (0/−1) lies only 0.28 eV inside the conduction band).", "Counting from the valence-band top, the study from r²SCAN's energies, in the same gap, has (+1/0) at 0.24 eV.", "At a charge of +1, it has 3 Mg at 2.12 to 2.16 Å and 2 Sr at 2.62 to 2.76 Å, where Si had 4 Mg at 2.79 to 2.98 Å and 5 Sr at 3.25 to 3.33 Å (of which 4 Sr are now 3.94 to 4.22 Å away and 1 Mg is now 4.61 Å away), and lies 1.3 Å off the site. At a charge of 0, with one unpaired electron and 43% of the atoms' spin on one N, one Mg and one Sr, it has 3 Mg at 2.10 to 2.15 Å and 2 Sr at 2.60 to 2.67 Å, where Si had 4 Mg at 2.79 to 2.98 Å and 5 Sr at 3.25 to 3.33 Å (of which 4 Sr are now 3.96 to 4.27 Å away and 1 Mg is now 4.57 Å away), and lies 1.4 Å off the site.", "The remaining notes are on the crystal's structure and ground state.", "The crystal lies 12 meV per atom above another structure of this formula, one built by analogy with a form of BaMgSi, in space group P4/nmm.", "In r²SCAN, a gap as narrow as this crystal's is often half the real one, or less."]}, "run_times": {"this_property": ["Our DFT code, r²SCAN single point (12 atoms, 45 k-points): 5 s on 4 vCPUs (AMD EPYC).", "Our DFT code, HSE06 single point with band energies, 2 runs (12 atoms, 54 k-points, bands at 4 k-points): 80 to 91 s each on 16 vCPUs (Intel Xeon).", "Our DFT code, r²SCAN single point with band energies (12 atoms, 72 k-points, bands at 4 k-points): 7 s on 4 vCPUs (AMD EPYC).", "Our DFT code, r²SCAN DFPT permittivity and Born charges with their ground state (12 atoms, 45 k-points): 98 s on 16 vCPUs (Intel Xeon).", "Our DFT code, r²SCAN DFPT Γ-point phonons with their ground state (12 atoms, 45 k-points): 7.0 min on 16 vCPUs (Intel Xeon).", "pydefect, finite-size charge corrections, 12 runs: 2 to 3 s each on 4 vCPUs, summing to 29 s.", "Our DFT code, HSE06 single point of the perfect supercell for the step to the valence-band top (48 atoms, 1 k-point): 37 s on 16 vCPUs (Intel Xeon).", "Our DFT code, HSE06 single point with band edges for the step to the valence-band top (12 atoms, 72 k-points): 17 s on 16 vCPUs (Intel Xeon).", "Its runs, timed or not, include those on the perfect crystal, and the semilocal search for the defect's structures."]}}